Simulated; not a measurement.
{"formula": "CaS", "space_group": "Fm-3m", "property": "point defect", "of": {"defect": "interstitial H"}, "method": {"name": "r²SCAN supercell at one k-point, searched from several starting structures in PBEsol, corrected for its size, and set against HSE06's band edges", "program": "VASP 6.6.1, with our DFT code for the band edges and the permittivity, and pydefect 0.10.1 for the correction", "known_error": "Hydrogen's levels were 0.07 eV from measured ones on average in eight semiconductors, though in wide gaps it came out deep where a shallow state is also seen; formation energies were 0.5 eV off for Schottky and Frenkel pairs, nearly all in halides, and a like calculation of neutral oxygen vacancies was 0.8 eV off."}, "notes": ["Charges from +1 to −1 were calculated, in a supercell of 54 atoms whose images lie 12.1 Å apart. There, at one mean-value k-point, away from Γ, VASP relaxed nine defect structures with PBEsol, and then, with r²SCAN, the best at each charge that the defect held. A relaxation stops, often at its first step in the second functional, once it is predicted to gain under 4 meV more in the first or 8 meV in the second, and that gain is counted. One that runs out of steps may have up to 50 meV left. The size correction (after Kumagai and Oba) uses a static permittivity of 10.8.", "H₂ is taken as no richer than at 1000 K and 1 bar, and all else is at 0 K. Steam and hydrogen's other gaseous compounds are counted only as solids at 0 K, so in a crystal that hydrogen reduces easily the true formation energy is higher.", "The remaining notes are on the crystal's structure and ground state.", "The gap in r²SCAN is typically 20 to 30% too narrow, by our tests."], "caution": "Some of these results are doubtful; see the notes after them.", "values": {"host_band_gap_eV": 3.42, "stable_charges": [1, -1], "transition_levels": [{"charges": "+1/-1", "above_valence_band_eV": 2.21, "below_conduction_band_eV": 1.21}], "formation_energy_with_fermi_level_at_valence_band_top_eV": {"+1": 0.23, "0": 2.84, "-1": 4.64}, "formation_energy_with_fermi_level_in_mid_gap_eV": 1.94, "growth_for_these_energies": {"favours_the_defect": "most", "chemical_potentials_from_elements_at_0_K_eV": {"H": -0.71}, "in_equilibrium_with": ["H₂ gas at 1000 K and 1 bar"]}, "capture_of_a_carrier": {"charge_before": -1, "captures": "hole", "zero_phonon_line_eV": 1.8, "relaxation_energy_eV": 0.83, "mean_phonon_energy_meV": 31, "huang_rhys_factor": 27.1, "classical_barrier_to_nonradiative_capture_eV": 0.28, "emission_peak_if_radiative_eV": 0.97, "emission_width_at_300_K_eV": 0.52}}, "structure": {"cell": {"a": 5.696}, "sites": [["Ca", "4a", 0, 0, 0], ["S", "4b", 0.5, 0.5, 0.5]], "relaxed_in": "r²SCAN", "starting_structure": "a measured one from the Crystallography Open Database"}, "ground_state": {"method": "r²SCAN", "program": "our DFT code", "energy_above_hull_meV_per_atom": 0, "magnetic_order": "none"}, "notes_on_the_results": {"notes": ["Aligned by the mean electrostatic potential, HSE06's valence-band top lies 0.39 eV below r²SCAN's, and its conduction-band bottom 0.22 eV above r²SCAN's, whose gap is 2.81 eV with the supercell's settings. Unless it is said below, a deep level stays put while those edges move, so its depth changes by that edge's shift.", "The level (+1/−1) takes more than one electron at once (negative U), and there the charge 0 lies 0.41 eV higher.", "At a charge of +1, it has 1 S at 1.37 Å. At a charge of −1, it has 4 Ca at 2.26 to 2.29 Å and 4 S at 2.65 to 2.68 Å.", "At a charge of −1 the defect can capture a hole from the valence-band top, which frees 1.80 eV. The atoms then move, by 2.6 amu^½ Å in mass-weighted distance, and give 0.83 eV to phonons, so the emission peaks at 0.97 eV. Of that relaxation, 0.22 eV is the correction for the cell's size, mostly for the ions' polarisation beyond it. The motion and its forces are only those within the cell. By the forces that set off that motion, the phonons' mean energy is 31 meV, and so the Huang–Rhys factor is 27. That makes the band 0.38 eV wide at half its height in the cold, and 0.52 eV at 300 K. The two states' parabolas cross 0.28 eV up, which is the classical barrier to capture without light. Any error in HSE06's gap passes into these energies. This capture is at the level (0/−1), 1.80 eV above the valence-band top and 1.61 eV below the conduction-band bottom. That isn't among the levels above, since the state at a charge of 0 misses being stable by 0.41 eV where it comes nearest. In that state, with one unpaired electron and 43% of the atoms' spin on one H, it has 4 Ca at 2.43 to 2.45 Å and 4 S at 2.50 to 2.53 Å. Stiff modes rule the phonons' mean energy, so the Huang–Rhys factor is a lower bound. In our tests in GaN, this method's emission peaks were 0.15 to 0.9 eV too low.", "Only the nearest neighbours are listed, so longer bonds may be left out. HSE06 often makes so wide a gap too narrow, by a few tenths of an eV or, in the widest, by over 2 eV, so levels may lie further from one edge or both than is given, and one just inside the true gap may be missed. The edges' error also passes into the formation energies of charged states, and of those with a shallow or localised carrier."]}, "run_times": {"this_property": ["Our DFT code, r²SCAN single point (2 atoms, 6×6×6 k-mesh): 4 s on 4 vCPUs (AMD EPYC).", "Our DFT code, HSE06 single point (2 atoms, 6×6×6 k-mesh): 4 s on 16 vCPUs (AMD EPYC).", "Our DFT code, r²SCAN single point with band energies (2 atoms, 7×7×7 k-mesh, bands at 4 k-points): 4 s on 4 vCPUs (AMD EPYC).", "Our DFT code, r²SCAN DFPT Γ-point phonons, permittivity and Born charges with their ground state (2 atoms, 6×6×6 k-mesh, further k-points of its own for the field's response): 8 s on 4 vCPUs (AMD EPYC).", "pydefect, finite-size charge corrections, 10 runs: 2 s each on 4 vCPUs, summing to 20 s.", "Its runs, timed or not, include those on the perfect crystal, and any on an element, but not those behind its hull of competing phases."]}}